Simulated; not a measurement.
{"property": "capture of carriers at a defect's level", "host": "monoclinic HfO₂", "formula": "HfO2", "space_group": "P2_1/c", "defect": "Y on a site of Hf next to Y on a site of Hf", "symbol": "Y_Hf–Y_Hf", "level": "(+1/0)", "series": ["Capture at the levels of Y_Hf–Y_Hf in monoclinic HfO₂", "Capture at the (+1/0) level of Y_Hf in monoclinic HfO₂, alone and with a neighbouring defect"], "method": "Every value is calculated by DFT, and not measured, in our plane-wave PAW DFT code. Each is under its method's name: the screened hybrid HSE06; DD-r²SCAN, which is r²SCAN with a share of 1/ε∞ = 0.22 of unscreened exact exchange; the middle-range hybrid HISS; or plain r²SCAN, whose gap is too narrow. The cell has 144 sites, on r²SCAN's lattice, with one mean-value k-point and smooth cutoffs centred on 510 eV (HSE06 and HISS) and 540 eV (DD-r²SCAN and r²SCAN). Each charge's start came from a search of many sites, shapes and spins in r²SCAN and HSE06, on an earlier build, or from further HSE06 relaxations that bettered it. HSE06 relaxed those starts. To find two states that a downhill path joins, one charge's structure is then given the other charge and relaxed. Each method relaxed both states at those spins, and followed each along the line through the minima, with closed shells kept unpolarised. Lower electronic states were searched for at both minima's structures, and not at the other points. The points take a looser SCF tolerance than the default, which moved a test's energy by under 0.2 meV. Where the carrier leaves its orbital on the defect, the difference of the two curves is extended as a straight line. Levels have Kumagai and Oba's correction (Phys. Rev. B 89, 195205), and count from that method's own band edges. The ions beyond the cell are added, as a second vibration that a point charge displaces, to the relaxation energies, Huang–Rhys factors, light, barriers and cross-sections. Cross-sections follow Alkauskas, Yan and Van de Walle (Phys. Rev. B 90, 075202), on each method's anharmonic curves. All take HSE06's electron–phonon coupling with the bands within 26 meV of the edge, uncorrected for the cell's charge, and a point charge's Sommerfeld factor at HSE06's harmonic mean mass. That analysis is by our own code. There is no spin–orbit coupling, dispersion term, vibrational entropy or narrowing of the gap by vibrations.", "lab_check": {"result": "This kind missed most of the marks that were set before it was compared with measurements. Only its levels passed. The figures are HSE06's, mostly for Si, Ge and GaN, and no gate oxide or silicon nitride was checked.", "levels": "Passed in HSE06 and DD-r²SCAN, and missed in the other two. 55 of 57 were found, and missed by 0.13 eV on average (10% of the gap), and by up to 0.67. DD-r²SCAN's missed by 0.13, HISS's by 0.18 and r²SCAN's by 0.28. Differences within a host missed by 0.14 eV, which is 90% of their mean size, though those over 0.2 eV had the right sign in 93% of pairs. The only three in oxides (Ga₂O₃ and ZnO) were all about 0.4 eV too shallow (34 to 71% of their depth). HSE06's gaps of GaN and AlN are 8% too narrow, and the other hybrids' 5 to 16% too wide. Oxides' gaps may be further off.", "relaxation_energies": "Missed. 20 were too large by 0.17 eV on average (53% of the measured mean), as an offset and not a factor, and the other hybrids' were larger still. In GaN about 0.07 eV of that comes from how the measured ones are defined. Changes within a host were good to 28%, and those over 0.1 eV had the right sign in 96% of pairs. Ten phonon energies were 37% too low, largely as they leave out the ions beyond the cell.", "light": "Missed. All 16 energies were too low, by 0.45 eV on average (17%; DD-r²SCAN's missed by 12% and HISS's by 11%) and by up to 1.3 in ZnO, though changes over 0.2 eV within a host all had the right sign. Ten widths in GaN were within 11% on average, but their order was unreliable.", "cross_sections": "Missed badly. 30 of 44 got a value. The 16 that release under three times their relaxation energy were off by a median factor of 10, and by up to 10⁵. The other 14 were off by a median factor of about 6,000, and by up to 10¹⁰ or more, nearly all too low, as were all 7 at attractive centres.", "barriers": "Missed. The cross-sections' own had a value for only 11, which missed by 0.02 eV on average, or as much as their size. Of the 16 classical barriers on the curves, 8 were under 0.1 eV, and the rest were 0.12 to 2.3 eV. So a high barrier or a small cross-section here doesn't show that the real capture is slow."}, "known_error": "A random sample, of 69 levels of 25 defects, was repeated in HSE06 in a cell about twice as large, at one k-point. In gaps over 2 eV the levels moved by 0.3% of the gap on average, the relaxation energies by 1.5% of their mean and the barriers by 5% of theirs. In narrower gaps those were 1.3%, 7% and 27%, the last mostly in a few cases. Cross-sections typically moved under twofold, but at worst by over 10⁵ (in Ge). By the later, fuller set of those repeats, about one in nine distances between the minima, and one in seven Huang–Rhys factors, moved by 10% or more. Searching 26 crossings in all coordinates changed their barriers by about 20% of their mean, and lowered 5 by over 0.1 eV. In a small cell, VASP's HSE06 repeated 172 sums of the two relaxation energies to 0.3% of their mean in the wider gaps, and to 0.5% in the narrower. In one more it ended in another electronic state, and was 55% higher. A barrier that rests on an extended curve is rough. Searching 61 defects again, with three times the random moves, found a lower state at 7 of their 183 stable charges (4%).", "definitions": "Q is the mass-weighted distance along the straight line from the higher charge's minimum (x = 0) to the lower's (x = 1). A charge's relaxation energy is its energy at the other's structure above its own minimum. Its phonon energy is from the cell's curvature along Q about that minimum, and its Huang–Rhys factor counts the phonons in its relaxation. A barrier on the curves is the least classical energy at which the two states meet, with the carrier at its band's edge. Tunnelling or a crossing off the line can make a real activation energy far lower, and a repulsive centre's field adds to it. Marcus's is (released − λ)²/4λ, for the mean relaxation energy λ, where the two are within twofold. A capture is inverted if it releases more than the final charge's relaxation energy. Light's energies are vertical ones, between the level and that band's edge. They're given where they lie in the gap and both charges keep the carrier on the defect, and don't show that it glows. A width is at half height, for a Gaussian. It takes one vibration along the line for all those in the cell, and so is narrower than they would give wherever soft and stiff ones both take part. A cross-section is for direct capture by many phonons alone, into one final structure, and is the coefficient over √(3kT/m), with the density-of-states mass. It leaves out capture through excited or hydrogen-like states, other vibrations, Auger capture and light, so a real one can be far larger. The carrier is taken to be in its band, though many oxides trap holes by themselves. A host's atom between the sites, with an empty site beside it, has sometimes just swung aside by about 1 Å, with its bonds whole. A small v is a vacancy.", "notes_with_values_in_HSE06_unless_they_name_another_method": ["In this host HSE06 traps a hole with no defect, about 0.11 eV from its band's edge. So a defect binds one only by as much as its level is deeper than that.", "Some of these results are doubtful; see the notes after them."], "band_gap_eV": {"HSE06": 5.72, "DD-r²SCAN": 6.58, "HISS": 6.58, "r²SCAN": 4.59}, "level_above_valence_band_eV": {"HSE06": 0.3, "DD-r²SCAN": 0.77, "HISS": 0.79}, "distance_between_the_minima_u½Å": {"HSE06": 3.26, "DD-r²SCAN": 3.47, "HISS": 3.62}, "longest_move_of_an_atom_Å": {"HSE06": 0.14, "DD-r²SCAN": 0.15, "HISS": 0.16}, "part_of_each_relaxation_energy_from_ions_beyond_the_cell_eV": 0.28, "states": [{"charge": 1, "net_spin_μB": 1, "structure_in_HSE06": "One O lies between the sites, with 1 O at 1.45 Å, 2 Y at 2.28 to 2.42 Å and 1 Hf at 2.35 Å. One Y lies on a 7-fold site of Hf, with 7 O at 2.17 to 2.42 Å. One Y lies on a 7-fold site of Hf, with 7 O at 2.16 to 2.31 Å. A 3-fold site of O is empty, 1.51 Å from the O, 2.07 Å from the Y and 2.20 Å from the Y.", "relaxation_is_a_rough_one_from_an_extended_curve_in": "HSE06, DD-r²SCAN and HISS", "relaxation_energy_eV": {"HSE06": 0.97, "DD-r²SCAN": 1.2, "HISS": 1.32}, "phonon_energy_meV": {"HSE06": 24, "DD-r²SCAN": 26, "HISS": 27}, "Huang_Rhys_factor": {"HSE06": 31.0, "DD-r²SCAN": 39.0, "HISS": 42.0}}, {"charge": 0, "net_spin_μB": 0, "structure_in_HSE06": "One O lies between the sites, with 1 O at 1.45 Å, 2 Y at 2.27 to 2.42 Å and 1 Hf at 2.35 Å. One Y lies on a 7-fold site of Hf, with 7 O at 2.16 to 2.42 Å. One Y lies on a 7-fold site of Hf, with 7 O at 2.16 to 2.31 Å. A 3-fold site of O is empty, 1.52 Å from the O, 2.07 Å from the Y and 2.19 Å from the Y.", "relaxation_energy_eV": {"HSE06": 1.25, "DD-r²SCAN": 1.37, "HISS": 1.48}, "phonon_energy_meV": {"HSE06": 29, "DD-r²SCAN": 29, "HISS": 29}, "Huang_Rhys_factor": {"HSE06": 37.0, "DD-r²SCAN": 42.0, "HISS": 45.0}}], "electron_capture": {"reaction": "Y_Hf–Y_Hf(+1) + e⁻ → Y_Hf–Y_Hf(0)", "centre": "attractive", "energy_released_eV": {"HSE06": 5.42, "DD-r²SCAN": 5.81, "HISS": 5.78}, "barrier_on_the_curves_eV": {"HSE06": "over 2.5", "DD-r²SCAN": "over 2.5", "HISS": "over 2.5"}, "Marcus's_barrier_eV": {"HSE06": "over 2.5", "DD-r²SCAN": "over 2.5", "HISS": "over 2.5"}, "emitted_light_eV": {"HSE06": 4.17, "DD-r²SCAN": 4.43, "HISS": 4.3}, "its_width_at_0_K_eV": {"HSE06": 0.54, "DD-r²SCAN": 0.55, "HISS": 0.56}, "doubts_on_the_cross_section": "In HSE06 the capture releases over three times its relaxation energy, where one vibration gives far too little, and other routes usually take over. An attractive centre often captures much faster through its hydrogen-like states.", "direct_multiphonon_cross_section_at_300_K_cm²": {"HSE06": "under 1e-24", "DD-r²SCAN": "under 1e-24", "HISS": "under 1e-24"}, "in_HSE06": {"coupling_eV_per_u½Å": 0.012, "coupling_taken_at": "Y_Hf–Y_Hf(+1)", "Sommerfeld_factor_at_300_K": 10.0}}, "hole_capture": {"reaction": "Y_Hf–Y_Hf(0) + h⁺ → Y_Hf–Y_Hf(+1)", "centre": "neutral", "energy_released_eV": {"HSE06": 0.3, "DD-r²SCAN": 0.77, "HISS": 0.79}, "barrier_rests_on_an_extended_curve_in": "HSE06, DD-r²SCAN and HISS", "barrier_on_the_curves_eV": {"DD-r²SCAN": 0.04, "HISS": 0.06}, "Marcus's_barrier_eV": {"HSE06": 0.15, "DD-r²SCAN": 0.05, "HISS": 0.07}, "absorbed_light_that_frees_the_carrier_eV": {"HSE06": 1.55, "DD-r²SCAN": 2.15, "HISS": 2.27}, "doubts_on_the_cross_section": "A value over 1.4e-14 cm² passes what s-wave scattering allows at 300 K, so it only shows that the capture is very fast.", "direct_multiphonon_cross_section_at_300_K_cm²": {"HSE06": 1.3e-15, "DD-r²SCAN": 3.8e-14, "HISS": 2e-14}, "its_range_among_the_hybrids_in_decades": 1.5, "in_HSE06": {"coupling_eV_per_u½Å": 0.066, "coupling_taken_at": "Y_Hf–Y_Hf(+1)", "Sommerfeld_factor_at_300_K": 1.0, "coefficient_at_300_K_cm³_per_s": 8.4e-09, "cross_section_cm²": {"150 K": 2e-16, "450 K": 3e-15}, "its_activation_energy_near_300_K_eV": 0.06}}, "agreement_between_methods": {"the_level_lies": {"in the gap's lower half": "HSE06, DD-r²SCAN and HISS"}, "the_lower_barrier_on_the_curves_is": {"the hole's": "HSE06, DD-r²SCAN and HISS"}, "the_electron's_capture_is": {"inverted": "HSE06, DD-r²SCAN and HISS"}, "the_hole's_capture_is": {"not inverted": "HSE06, DD-r²SCAN and HISS"}, "range_of_λ_among_the_hybrids_as_percent_of_its_mean": 23}, "atoms_in_HSE06": {"orbital_that_takes_the_carrier": "By Löwdin's projections at x = 0.5 and one k-point, which can make like atoms differ, it has 52% on O15 (mostly p), 9% on O16 (mostly p), 7% on O13 (mostly p) and 6% on O17 (mostly p), and 15% on the half of the atoms that is furthest from the defect.", "bonds_and_near_distances_that_change_most_Å_from_+1_to_0": ["Hf2–O15 2.206 → 2.050", "O14–Hf2 2.149 → 2.285", "Hf1–O15 2.272 → 2.150", "O15–Hf3 2.133 → 2.038", "O19–Hf3 2.090 → 2.167", "O18–Hf3 2.150 → 2.226"], "columns": "atom | place at x = 0, in Å from the defect's middle | move to x = 1, in Å | moments at x = 0 and 1, in μB | Bader charges likewise", "nearest_atoms": ["O1 | 0.30 0.31 -0.85 | -0.01 0.01 0.00 | 0.00 0.00 | -0.73 -0.73", "Y1 | -1.68 1.16 0.26 | 0.00 -0.01 0.01 | 0.00 0.00 | 2.26 2.26", "Y2 | 1.30 -1.58 -0.06 | 0.00 0.01 -0.01 | 0.00 0.00 | 2.25 2.24", "O2 | 0.35 -0.65 -1.94 | -0.01 0.01 0.00 | 0.00 0.00 | -0.77 -0.77", "O3 | -0.66 -2.42 -0.34 | -0.01 0.00 0.00 | 0.00 0.00 | -1.39 -1.39", "O4 | -0.46 2.84 -0.39 | -0.02 0.00 0.03 | 0.00 0.00 | -1.35 -1.35", "O5 | 2.07 -2.97 1.47 | -0.08 0.00 -0.03 | 0.01 0.00 | -1.41 -1.42", "O6 | 2.40 -3.03 -1.29 | -0.01 0.02 -0.01 | 0.00 0.00 | -1.41 -1.41", "O7 | -2.42 -0.37 -1.15 | 0.00 0.00 0.01 | 0.00 0.00 | -1.40 -1.40", "O8 | -0.83 1.80 2.24 | 0.01 -0.02 0.01 | 0.00 0.00 | -1.38 -1.38", "O9 | -2.82 2.27 -1.34 | -0.01 -0.01 0.01 | 0.00 0.00 | -1.41 -1.41", "O10 | -3.27 2.34 1.38 | 0.01 0.00 0.00 | 0.00 0.00 | -1.41 -1.41", "O11 | 2.19 -0.28 1.59 | 0.04 -0.02 -0.01 | 0.00 0.00 | -1.43 -1.43", "O12 | 2.88 -0.26 -1.11 | 0.00 0.01 -0.01 | 0.00 0.00 | -1.41 -1.41", "Hf1 | 3.51 -4.08 0.32 | 0.01 0.06 0.06 | 0.00 0.00 | 2.77 2.77", "O13 | 4.63 -2.49 -0.29 | 0.01 0.01 -0.07 | 0.05 0.00 | -1.34 -1.36", "Hf2 | 2.94 -1.75 3.02 | 0.09 -0.10 -0.04 | 0.00 0.00 | 2.77 2.77", "O14 | 1.95 -0.27 4.22 | 0.00 0.00 0.00 | 0.00 0.00 | -1.41 -1.41", "O15 | 4.36 -3.26 2.26 | -0.08 -0.04 -0.01 | 0.74 0.00 | -0.87 -1.36", "O16 | 4.74 -5.78 3.24 | 0.04 -0.11 -0.01 | 0.07 0.00 | -1.33 -1.36", "O17 | 4.71 -0.77 3.22 | 0.01 0.04 0.04 | 0.04 0.00 | -1.34 -1.36", "O18 | 7.11 -5.45 4.16 | -0.02 0.02 0.00 | 0.00 0.00 | -1.41 -1.41", "Hf3 | 6.09 -4.47 2.54 | -0.13 0.06 -0.01 | 0.00 0.00 | 2.75 2.77", "O19 | 7.55 -5.58 1.54 | -0.03 0.03 0.00 | 0.00 0.00 | -1.40 -1.41"]}, "curves_in_HSE06": {"columns": "x | Q in u½Å | the cell's energy in eV above its own minimum, of Y_Hf–Y_Hf(+1) | of Y_Hf–Y_Hf(0). Brackets mark a point that the curve leaves out, as one charge's electrons are changing their state there or before it, and a dash one that wasn't obtained.", "points": ["-1.73 | -5.65 | 2.606 | 6.743", "-1.29 | -4.19 | 1.405 | 4.779", "-0.86 | -2.79 | 0.609 | 3.201", "-0.45 | -1.46 | 0.162 | 1.985", "0.00 | 0.00 | 0.000 | 0.969", "0.25 | 0.81 | 0.045 | 0.553", "0.50 | 1.63 | 0.163 | 0.250", "0.75 | 2.44 | (0.293) | 0.063", "1.00 | 3.26 | (0.339) | 0.000", "1.37 | 4.47 | (0.477) | 0.148", "1.75 | 5.70 | (0.913) | 0.612", "2.12 | 6.91 | (1.682) | 1.413", "2.50 | 8.14 | (2.851) | 2.616"]}, "host_crystal": {"primitive_cell_Å": ["5.1136 0.0000 -0.0068", "0.0000 5.1816 0.0000", "-0.8647 0.0000 5.2237"], "supercell_matrix": [[-1, 2, -1], [1, 2, 1], [2, -1, -1]], "nearest_image_Å": 12.4, "means_over_directions_in_r²SCAN": {"optical_permittivity": 4.55, "static_permittivity": 17.6, "mean_longitudinal_optical_phonon_meV": 83}, "masses_of_one_band_and_valley_in_HSE06": {"electron": {"density_of_states": 1.6, "harmonic_mean": 1.3}, "hole": {"density_of_states": 3.1, "harmonic_mean": 2.7}}}, "notes_on_the_results": {"notes_with_values_in_HSE06_unless_they_name_another_method": ["In r²SCAN a carrier spread over the cell on relaxing, so there are no values.", "With no defect, this host traps two holes in HSE06 as an O–O bond, and this level is little deeper than that, if at all. "]}, "run_times": ["HSE06 relaxation and search for lower electronic states in our DFT code, 3 runs (144 atoms): 26 to 36 s each on one H100.", "HSE06 in our DFT code: both charges' relaxations, the points of both curves, and the searches for lower electronic states (144 atoms): 269 s on one H100.", "HSE06 relaxation of the perfect supercell, and band edges in the primitive cell, in our DFT code (144 atoms): 19 s on one H200.", "HSE06 electron–phonon couplings with the band edges in our DFT code (144 atoms): 138 s on one H100.", "DD-r²SCAN in our DFT code: both charges' relaxations, the points of both curves, and the searches for lower electronic states (144 atoms): 316 s on one H100.", "DD-r²SCAN relaxation of the perfect supercell, and band edges in the primitive cell, in our DFT code (144 atoms): 17 s on one H200.", "HISS in our DFT code: both charges' relaxations, the points of both curves, and the searches for lower electronic states (144 atoms): 327 s on one H100.", "HISS relaxation of the perfect supercell, and band edges in the primitive cell, in our DFT code (144 atoms): 49 s on one H200.", "r²SCAN in our DFT code: both charges' relaxations, the points of both curves, and the searches for lower electronic states (144 atoms): 1,426 s on 32 vCPUs (AMD EPYC 9755).", "r²SCAN relaxation of the perfect supercell, and band edges in the primitive cell, in our DFT code (144 atoms): 20 s on 32 vCPUs (AMD EPYC)."]}